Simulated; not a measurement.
{"formula": "C12H12MnN10O2", "space_group": "P2_1/c", "property": "refractive index and optical absorption", "method": {"name": "r²SCAN+rVV10 by independent particles, moved to HSE06's gap, without excitons, local fields, phonons or spin–orbit coupling", "program": "dft", "known_error": "We have no test on magnets, and in our tests on 54 other crystals with direct gaps over 1.2 eV, it missed the refractive index measured below the gap by 3% on average."}, "notes": ["The onsets share the error of HSE06's gap. In our tests on eight chalcogenides of divalent manganese, HSE06 missed the measured gap by 0.3 eV on average, and was about 1 eV too narrow in the one oxide.", "Coordinates of k are in the reciprocal axes of the conventional cell.", "The remaining notes are on the crystal's structure and ground state.", "Without a U, the gap in r²SCAN+rVV10 of a compound with moments on an open d shell can be several times too narrow.", "r²SCAN+rVV10 can choose the wrong magnetic order, or give one to a crystal that really has none."], "caution": "Some of these results are doubtful; see the notes after them.", "values": {"refractive_index_at_long_wavelengths": 1.75, "electronic_permittivity": 3.05, "refractive_index_at_589_nm": 1.78, "refractive_index_at_589_nm_by_polarisation": {"at 33° from c": 1.49, "along b": 1.88, "at 23° from a": 1.95}, "birefringence_at_long_wavelengths": 0.419, "birefringence_at_589_nm": 0.458, "abbe_number": 28, "onset_of_direct_absorption_at_1_per_μm_eV": 4.97, "onset_above_band_gap_eV": 1.8, "onset_of_direct_absorption_at_10_per_μm_eV": 5.18, "direct_absorption_at_589_nm_per_μm": 0, "efficiency_of_an_ideal_solar_cell_0.5_μm_thick_by_direct_absorption_percent": 0.6}, "structure": {"cell": {"a": 7.888, "b": 12.92, "c": 7.299, "beta": 99.93}, "sites": [["Mn", "2a", 0, 0, 0], ["C", "4e", 0.0704, 0.2245, 0.9512], ["C", "4e", 0.2168, 0.1773, 0.8858], ["C", "4e", 0.3377, 0.023, 0.8145], ["C", "4e", 0.3476, 0.2343, 0.8282], ["C", "4e", 0.4709, 0.0741, 0.7507], ["C", "4e", 0.477, 0.1816, 0.7601], ["O", "4e", 0.1489, 0.0112, 0.284], ["N", "4e", 0.0358, 0.1752, 0.4627], ["N", "4e", 0.0534, 0.6674, 0.4928], ["N", "4e", 0.113, 0.6716, 0.9731], ["N", "4e", 0.1665, 0.7346, 0.4457], ["N", "4e", 0.214, 0.0731, 0.882], ["H", "4e", 0.1097, 0.0681, 0.3585], ["H", "4e", 0.1469, 0.5527, 0.858], ["H", "4e", 0.3285, 0.5609, 0.3131], ["H", "4e", 0.3456, 0.1819, 0.3354], ["H", "4e", 0.419, 0.7234, 0.7864], ["H", "4e", 0.4297, 0.5303, 0.8003]], "relaxed_in": "r²SCAN+rVV10", "starting_structure": "a measured one from the Crystallography Open Database"}, "ground_state": {"method": "r²SCAN+rVV10", "program": "dft", "energy_above_hull_meV_per_atom": 231, "magnetic_order": "antiferromagnetic", "kind_of_order_is_decided_in_this_method": false}, "notes_on_the_results": {"notes": ["Every transition is moved up by 1.64 eV, which makes the least direct gap 3.17 eV, as in HSE06. That is also its band gap.", "The transition across r²SCAN+rVV10's least direct gap, at a point near k = (0.01, 0.06, 0.39), is forbidden or nearly so: its Kane energy 2|p|²/m is under 0.01 eV. The first transition at that point whose mean Kane energy is 1 eV or more lies 2.38 eV higher.", "Direct absorption that is under 1 per μm, but can still matter in a thick piece, begins at the least direct gap of 3.17 eV.", "Some polarisation reaches 1 per μm at 3.54 eV, but from 3.83 to 4.92 eV none does, and only at 5.12 eV do they all. The first polarisation lies perpendicular to the ab plane and the last at 34° from c, 22° apart. In between, the strongest absorption falls back to 0.00 per μm, at 4.76 eV.", "Up to 10 eV, the mean ε₂, smoothed by 0.1 eV, has peaks of 4.9 at 5.7 eV and 3.0 at 7.1 eV.", "Sunlight (AM1.5G) offers 1.2 mA/cm² above the band gap of 3.17 eV, of which a film 500 nm thick on a mirror, with no reflection at its front, absorbs 0.2. With only the radiative loss of a perfect absorber with that gap, a film's efficiency would be 0.6%. That is as uncertain as the absorption near the edge.", "The shift exceeds the gap that it corrects, so the strength of the absorption near the edge is uncertain. Where that absorption is strong, the index is uncertain too, even at long wavelengths. In a magnet one shift for all transitions is crude, and those within an ion's own shell, which colour many such crystals, are missing.", "A weaker band lies below the main absorption, and the onset at 1 per μm may be either's.", "The remaining notes are on the crystal's structure and ground state.", "The magnetic order is undecided, since the lowest states are too close to rank with confidence. The spins lie 7.3 Å or more apart and hardly couple, so they would be paramagnetic at all but the lowest temperatures."]}, "run_times": {"this_property": ["HSE06 single point with band energies (74 atoms, 12 k-points, bands at 9 k-points, spin-polarised): 2.5 min on 32 vCPUs (Intel Xeon).", "r²SCAN+rVV10 single point with independent-particle optics (74 atoms, 60 k-points, 325 bands, k·p interpolation between the k-points, spin-polarised): 3.9 min on 16 vCPUs (Intel Xeon).", "r²SCAN+rVV10 single point with independent-particle optics (74 atoms, 60 k-points, 1 k-point for the optics, 106 empty bands, spin-polarised): 5.1 min on 16 vCPUs (Intel Xeon).", "Together these used 3.7 vCPU-hours."]}}